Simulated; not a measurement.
{"formula": "CaZnBi2", "space_group": "I4/mmm", "property": "Bader charges", "method": {"name": "r²SCAN+rVV10, with Bader's analysis of the density", "program": "our DFT code", "known_error": "In our tests on over 100 crystals, our DFT code's and VASP's mean charges of an element differed by 0.01 e in the median, and by about 0.3 e at most, in perchlorates, where our DFT code's match a calculation with all the electrons."}, "notes": ["Sites are numbered by element in the order of the structure's list, and are given only where an element's atoms differ by 0.05 e or more.", "A Bader charge is not an oxidation state: in a salt it's usually smaller, and in an alloy it also counts how the atoms share the space.", "Our own script averages the atoms' charges, and gives any maximum of the density on a bond between two like atoms of a non-metal or metalloid to those atoms.", "Electrons between the atoms, as in an electride, count as an atom's unless the density has a maximum there.", "The values leave out spin–orbit coupling."], "structure": {"cell": {"a": 4.47, "c": 21.702}, "sites": [["Ca", "4e", 0, 0, 0.1191], ["Zn", "4d", 0, 0.5, 0.25], ["Bi", "4c", 0, 0.5, 0], ["Bi", "4e", 0, 0, 0.3322]], "relaxed_in": "r²SCAN+rVV10", "starting_structure": "a calculated one, made by putting other elements into a structure from the Materials Project or the Crystallography Open Database and relaxing it with the learned potential PET-OMat"}, "values": {"mean_charges_e": {"Ca": 1.39, "Zn": 0.14, "Bi": -0.76}, "charges_of_unlike_sites_e": {"Bi1": -0.59, "Bi2": -0.93}, "mean_basin_volumes_Å3": {"Ca": 15.3, "Zn": 18.6, "Bi": 37.2}}, "ground_state": {"method": "r²SCAN+rVV10", "program": "our DFT code", "energy_above_hull_meV_per_atom": 44, "magnetic_order": "none"}, "run_times": {"this_property": ["Our DFT code, r²SCAN+rVV10 single point with Bader charges (8 atoms, 512 k-points): 42 s on 4 vCPUs (Intel Xeon)."]}}